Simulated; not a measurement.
{"formula": "Y3CoO6", "space_group": "Cmc2_1", "property": "band gap and magnetic moments under pressure", "method": {"name": "r²SCAN+U (U = 2.3 eV on Co), from cells of slightly less and more volume with the shape and atoms relaxed, at 0 K", "program": "dft", "known_error": "In our tests of r²SCAN on nine mostly stiff crystals without moments, the gap's dE/d ln V was on average 1.0 eV from the measured one and its dE/dP 7 meV per GPa, though a soft crystal's error per GPa can be many times that, and those tests say nothing of a magnet's slopes."}, "notes": ["The remaining notes are on the crystal's structure and ground state.", "In our tests on oxides, the gap in r²SCAN with a U missed measured ones by 0.5 eV on average, and was about as often too wide as too narrow.", "r²SCAN+U can choose the wrong magnetic order, or give one to a crystal that really has none."], "caution": "Some of these results are doubtful; see the notes after them.", "structure": {"cell": {"a": 8.851, "b": 11.069, "c": 5.413}, "sites": [["Y", "4a", 0, 0.1025, 0], ["Y", "8b", 0.1964, 0.3918, 0.0504], ["Co", "4a", 0, 0.3142, 0.579], ["O", "4a", 0, 0.2841, 0.2483], ["O", "4a", 0, 0.4589, 0.7486], ["O", "8b", 0.1567, 0.2368, 0.766], ["O", "8b", 0.1606, 0.017, 0.2767]], "relaxed_in": "r²SCAN+U (U = 2.3 eV on Co)", "starting_structure": "a calculated one from the Alexandria database"}, "values": {"gap_slope_with_pressure_meV_per_GPa": -4.9, "gap_slope_with_log_volume_eV": 0.7, "least_direct_gap_slope_with_log_volume_eV": 0.54, "log_moment_slope_with_log_volume": 0.03, "hydrostatic_bulk_modulus_GPa": 141}, "ground_state": {"method": "r²SCAN+U", "program": "dft", "energy_above_hull_meV_per_atom": 33, "band_gap_eV": 1.99, "magnetic_order": "ferromagnetic"}, "notes_on_the_results": {"notes": ["With 2% less and more volume (steps of 0.02 in ln V), and the shape and atoms relaxed, in the same magnetic order, the pressure changes by +2.97 and −2.68 GPa, which is a bulk modulus of 141 GPa. Each 1% of volume changes a by 0.36%, b by 0.41% and c by 0.23%.", "The r²SCAN+U gap changes by −12 meV when squeezed and by +16 meV when stretched, so dE/d ln V is 0.70 eV and dE/dP is −4.9 meV per GPa.", "The least direct gap changes by −9 meV when squeezed and by +12 meV when stretched, so its dE/d ln V is 0.54 eV and its dE/dP is −3.8 meV per GPa.", "The integral of the spin density's size, which is 0.41 μB per atom, changes by −0.05% when squeezed and by +0.05% when stretched, so d ln m/d ln V is 0.03. The net moment doesn't change.", "A slope of under 1 eV in the volume is within the method's error, so even its sign is unsure."]}, "run_times": {"this_property": ["r²SCAN+U relaxation in a fixed cell, 6 runs (20 atoms, 180 k-points, spin-polarised): from 35 s (2 steps) to 81 s (5 steps) on 16 vCPUs (AMD EPYC), summing to 6.0 min.", "r²SCAN+U single point with band energies, 3 runs (20 atoms, 180 k-points, spin-polarised): from 25 s to 36 s (both of those: bands at 32 k-points) on 16 vCPUs (AMD EPYC), summing to 91 s.", "Together these used 2.0 vCPU-hours."]}}